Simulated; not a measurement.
{"material": "amorphous La₀.₇Sc₀.₃O₁.₂₉N₀.₁₄ on GaN", "family": "amorphous insulators on GaN and silicon carbide", "design": {"channel": "GaN", "host": "La", "guest": "Sc", "share": 0.3, "nitrogen": 0.1}, "what": "one periodic stack of amorphous La₀.₇Sc₀.₃O₁.₂₉N₀.₁₄ and GaN(0001), with two interfaces", "formula": "Ga120La30Sc13H18N127O63", "method": "Quenched from the melt with the learned potential PET-MAD, and partly relaxed in r²SCAN with the channel's inner planes held. The barriers use this stack's line-up, HSE06 edges for the channel, and dielectric-dependent PBE0 edges for the vibrating glass. The channel is two mirrored halves, whose backs are capped with hydrogen and face each other across a gap.", "check_against_measurements": {"summary": "Barriers for holes were compared with 18 photoemission values from three groups, mostly of simple oxides on GaN. A change of insulator within one group's values was 0.63 eV off, against 1.03 eV for predicting no change, but among the metal oxides alone it was hardly better than predicting no change. Barriers for electrons failed the same check (1.6 eV off, no better than no change), and oxynitrides, the interface's own dipole and the other properties are unchecked.", "properties": {"barrier for holes": {"bar": "missed, with an error in a change of 0.63 eV, where 0.5 was allowed and predicting no change gives 1.03", "least_change_taken_as_resolved": "0.65 eV"}}, "failed": {"barrier for electrons": "an error in a change of 1.63 eV, against a bar of 0.50 and 1.60 for predicting no change"}}, "known_limit": "Against 12 measured cases on GaN and SiC, ten of this method's conduction edges were within about 0.8 eV, as often high as low. MgO's was about 3 eV too low, and that of an oxide of Al and Ti 1.5 eV too high. So a change in the barrier for electrons between insulators was no better than predicting none.", "caveats": ["By our own rule, a cell is partly crystallised if its cations' strongest Bragg peak is over half a perfect crystal's. Glassy ones have 0.15 to 0.4 of it, and some lie between.", "The hybrid's gaps of these glasses can miss those of real films by about 2 eV either way. Silica's is 9.9 eV against a measured 8.9 (Afanas'ev and Stesmans, 2000), and MgO's barriers on GaN are 2.3 eV for holes and 0.1 for electrons, against a measured 1.2 and 2.8 (Supardan and colleagues, 2019)."], "against_photoemission": "This very pair wasn't compared. In the check's La₂O₃ on GaN, the barrier for holes is 0.97 eV below one group's measured value. Nitrogen moves the valence edge, and this design may miss by another amount.", "quench_ps": 13.8, "partly_crystallised": false, "strongest_bragg_peak_of_the_cations": 0.38, "barriers_ev": {"electrons": 1.305, "holes": -0.52}, "r2scan_gap_at_one_k_point_ev": 1.412, "largest_force_left_ev_angstrom": 0.132, "structure_from_learned_potential": {"lattice_angstrom": [[9.567, 5.524, 0.0], [-9.567, 5.524, 0.0], [0.0, 0.0, 48.161]], "sites_fractional": [["Ga", 0.0035, 0.4946, 0.5832], ["Ga", 0.1674, 0.8276, 0.5853], ["Ga", 0.9959, 0.9954, 0.5756], ["Ga", 0.1796, 0.3376, 0.5825], ["Ga", 0.3603, 0.6773, 0.5851], ["Ga", 0.3241, 0.1531, 0.5826], ["Ga", 0.4993, 0.5031, 0.5749], ["Ga", 0.6453, 0.82, 0.5846], ["Ga", 0.5052, 0.0049, 0.5822], ["Ga", 0.6714, 0.3404, 0.5826], ["Ga", 0.8285, 0.6674, 0.5828], ["Ga", 0.8465, 0.1656, 0.5844], ["N", 0.1767, 0.6644, 0.5724], ["N", 0.3316, 0.994, 0.5695], ["N", 0.1642, 0.1635, 0.5688], ["N", 0.3358, 0.5059, 0.5672], ["N", 0.5024, 0.8437, 0.5665], ["N", 0.4941, 0.3293, 0.5704], ["N", 0.6666, 0.668, 0.5675], ["N", 0.8237, 0.988, 0.5707], ["N", 0.6778, 0.1744, 0.5707], ["N", 0.839, 0.5053, 0.5696], ["N", 0.0013, 0.8302, 0.5697], ["N", 0.0088, 0.3313, 0.5693], ["Ga", 0.1691, 0.6665, 0.5303], ["Ga", 0.3331, 0.9979, 0.5289], ["Ga", 0.1678, 0.168, 0.5278], ["Ga", 0.3318, 0.5016, 0.5272], ["Ga", 0.4996, 0.8341, 0.5277], ["Ga", 0.4995, 0.3313, 0.5281], ["Ga", 0.6685, 0.6691, 0.5273], ["Ga", 0.8295, 0.9984, 0.5286], ["Ga", 0.6682, 0.1671, 0.5295], ["Ga", 0.8346, 0.5007, 0.5289], ["Ga", 0.0008, 0.8312, 0.5282], ["Ga", 0.0007, 0.3331, 0.5289], ["N", 0.0, 0.5, 0.5154], ["N", 0.1667, 0.8333, 0.5154], ["N", 0.0, 0.0, 0.5154], ["N", 0.1667, 0.3333, 0.5154], ["N", 0.3333, 0.6667, 0.5154], ["N", 0.3333, 0.1667, 0.5154], ["N", 0.5, 0.5, 0.5154], ["N", 0.6667, 0.8333, 0.5154], ["N", 0.5, 0.0, 0.5154], ["N", 0.6667, 0.3333, 0.5154], ["N", 0.8333, 0.6667, 0.5154], ["N", 0.8333, 0.1667, 0.5154], ["Ga", 0.0, 0.5, 0.4747], ["Ga", 0.1667, 0.8333, 0.4747], ["Ga", 0.0, 0.0, 0.4747], ["Ga", 0.1667, 0.3333, 0.4747], ["Ga", 0.3333, 0.6667, 0.4747], ["Ga", 0.3333, 0.1667, 0.4747], ["Ga", 0.5, 0.5, 0.4747], ["Ga", 0.6667, 0.8333, 0.4747], ["Ga", 0.5, 0.0, 0.4747], ["Ga", 0.6667, 0.3333, 0.4747], ["Ga", 0.8333, 0.6667, 0.4747], ["Ga", 0.8333, 0.1667, 0.4747], ["N", 0.1667, 0.6667, 0.4614], ["N", 0.3333, 1.0, 0.4614], ["N", 0.1667, 0.1667, 0.4614], ["N", 0.3333, 0.5, 0.4614], ["N", 0.5, 0.8333, 0.4614], ["N", 0.5, 0.3333, 0.4614], ["N", 0.6667, 0.6667, 0.4614], ["N", 0.8333, 1.0, 0.4614], ["N", 0.6667, 0.1667, 0.4614], ["N", 0.8333, 0.5, 0.4614], ["N", 0.0, 0.8333, 0.4614], ["N", 1.0, 0.3333, 0.4614], ["Ga", 0.1667, 0.6667, 0.4208], ["Ga", 0.3333, 1.0, 0.4208], ["Ga", 0.1667, 0.1667, 0.4208], ["Ga", 0.3333, 0.5, 0.4208], ["Ga", 0.5, 0.8333, 0.4208], ["Ga", 0.5, 0.3333, 0.4208], ["Ga", 0.6667, 0.6667, 0.4208], ["Ga", 0.8333, 1.0, 0.4208], ["Ga", 0.6667, 0.1667, 0.4208], ["Ga", 0.8333, 0.5, 0.4208], ["Ga", 0.0, 0.8333, 0.4208], ["Ga", 1.0, 0.3333, 0.4208], ["N", 0.0, 0.5, 0.4075], ["N", 0.1667, 0.8333, 0.4075], ["N", 0.0, 0.0, 0.4075], ["N", 0.1667, 0.3333, 0.4075], ["N", 0.3333, 0.6667, 0.4075], ["N", 0.3333, 0.1667, 0.4075], ["N", 0.5, 0.5, 0.4075], ["N", 0.6667, 0.8333, 0.4075], ["N", 0.5, 0.0, 0.4075], ["N", 0.6667, 0.3333, 0.4075], ["N", 0.8333, 0.6667, 0.4075], ["N", 0.8333, 0.1667, 0.4075], ["Ga", 0.0, 0.5, 0.3669], ["Ga", 0.1667, 0.8333, 0.3669], ["Ga", 0.0, 0.0, 0.3669], ["Ga", 0.1667, 0.3333, 0.3669], ["Ga", 0.3333, 0.6667, 0.3669], ["Ga", 0.3333, 0.1667, 0.3669], ["Ga", 0.5, 0.5, 0.3669], ["Ga", 0.6667, 0.8333, 0.3669], ["Ga", 0.5, 0.0, 0.3669], ["Ga", 0.6667, 0.3333, 0.3669], ["Ga", 0.8333, 0.6667, 0.3669], ["Ga", 0.8333, 0.1667, 0.3669], ["N", 0.1667, 0.6667, 0.3536], ["N", 0.3333, 1.0, 0.3536], ["N", 0.1667, 0.1667, 0.3536], ["N", 0.3333, 0.5, 0.3536], ["N", 0.5, 0.8333, 0.3536], ["N", 0.5, 0.3333, 0.3536], ["N", 0.6667, 0.6667, 0.3536], ["N", 0.8333, 1.0, 0.3536], ["N", 0.6667, 0.1667, 0.3536], ["N", 0.8333, 0.5, 0.3536], ["N", 0.0, 0.8333, 0.3536], ["N", 1.0, 0.3333, 0.3536], ["H", 0.3333, 1.0, 0.3324], ["H", 0.1667, 0.1667, 0.3324], ["H", 0.3333, 0.5, 0.3324], ["H", 0.5, 0.8333, 0.3324], ["H", 0.6667, 0.6667, 0.3324], ["H", 0.6667, 0.1667, 0.3324], ["H", 0.8333, 0.5, 0.3324], ["H", 0.0, 0.8333, 0.3324], ["H", 1.0, 0.3333, 0.3324], ["Ga", 0.0034, 0.5012, 0.9987], ["Ga", 0.1636, 0.8335, 0.0], ["Ga", 0.9967, 0.9994, 0.0013], ["Ga", 0.1683, 0.3376, 0.9961], ["Ga", 0.332, 0.6717, 0.9996], ["Ga", 0.3332, 0.1648, 0.001], ["Ga", 0.5014, 0.4992, 0.9984], ["Ga", 0.6679, 0.8286, 0.999], ["Ga", 0.5018, 0.9978, 0.0024], ["Ga", 0.669, 0.3304, 0.0113], ["Ga", 0.8262, 0.6553, 0.0007], ["Ga", 0.8346, 0.167, 0.9991], ["N", 0.165, 0.6679, 0.0135], ["N", 0.3331, 0.9987, 0.0138], ["N", 0.1677, 0.1692, 0.0127], ["N", 0.3349, 0.502, 0.0115], ["N", 0.5025, 0.8314, 0.0135], ["N", 0.5006, 0.3327, 0.0136], ["N", 0.664, 0.6621, 0.0136], ["N", 0.8299, 0.9992, 0.0133], ["N", 0.6685, 0.1633, 0.0152], ["N", 0.8377, 0.497, 0.0149], ["N", 0.9939, 0.8284, 0.0129], ["N", 0.002, 0.3339, 0.0122], ["Ga", 0.1668, 0.6669, 0.0538], ["Ga", 0.3328, 0.9994, 0.0543], ["Ga", 0.1662, 0.1679, 0.0535], ["Ga", 0.3329, 0.5, 0.0528], ["Ga", 0.5004, 0.8318, 0.054], ["Ga", 0.4972, 0.3338, 0.0552], ["Ga", 0.666, 0.6664, 0.0539], ["Ga", 0.8324, 0.9996, 0.0538], ["Ga", 0.6675, 0.1634, 0.0558], ["Ga", 0.8376, 0.5031, 0.0556], ["Ga", 0.9996, 0.833, 0.0538], ["Ga", 0.001, 0.3336, 0.053], ["N", 0.0, 0.5, 0.0672], ["N", 0.1667, 0.8333, 0.0672], ["N", 0.0, 0.0, 0.0672], ["N", 0.1667, 0.3333, 0.0672], ["N", 0.3333, 0.6667, 0.0672], ["N", 0.3333, 0.1667, 0.0672], ["N", 0.5, 0.5, 0.0672], ["N", 0.6667, 0.8333, 0.0672], ["N", 0.5, 0.0, 0.0672], ["N", 0.6667, 0.3333, 0.0672], ["N", 0.8333, 0.6667, 0.0672], ["N", 0.8333, 0.1667, 0.0672], ["Ga", 0.0, 0.5, 0.1079], ["Ga", 0.1667, 0.8333, 0.1079], ["Ga", 0.0, 0.0, 0.1079], ["Ga", 0.1667, 0.3333, 0.1079], ["Ga", 0.3333, 0.6667, 0.1079], ["Ga", 0.3333, 0.1667, 0.1079], ["Ga", 0.5, 0.5, 0.1079], ["Ga", 0.6667, 0.8333, 0.1079], ["Ga", 0.5, 0.0, 0.1079], ["Ga", 0.6667, 0.3333, 0.1079], ["Ga", 0.8333, 0.6667, 0.1079], ["Ga", 0.8333, 0.1667, 0.1079], ["N", 0.1667, 0.6667, 0.1211], ["N", 0.3333, 1.0, 0.1211], ["N", 0.1667, 0.1667, 0.1211], ["N", 0.3333, 0.5, 0.1211], ["N", 0.5, 0.8333, 0.1211], ["N", 0.5, 0.3333, 0.1211], ["N", 0.6667, 0.6667, 0.1211], ["N", 0.8333, 1.0, 0.1211], ["N", 0.6667, 0.1667, 0.1211], ["N", 0.8333, 0.5, 0.1211], ["N", 0.0, 0.8333, 0.1211], ["N", 1.0, 0.3333, 0.1211], ["Ga", 0.1667, 0.6667, 0.1618], ["Ga", 0.3333, 1.0, 0.1618], ["Ga", 0.1667, 0.1667, 0.1618], ["Ga", 0.3333, 0.5, 0.1618], ["Ga", 0.5, 0.8333, 0.1618], ["Ga", 0.5, 0.3333, 0.1618], ["Ga", 0.6667, 0.6667, 0.1618], ["Ga", 0.8333, 1.0, 0.1618], ["Ga", 0.6667, 0.1667, 0.1618], ["Ga", 0.8333, 0.5, 0.1618], ["Ga", 0.0, 0.8333, 0.1618], ["Ga", 1.0, 0.3333, 0.1618], ["N", 0.0, 0.5, 0.1751], ["N", 0.1667, 0.8333, 0.1751], ["N", 0.0, 0.0, 0.1751], ["N", 0.1667, 0.3333, 0.1751], ["N", 0.3333, 0.6667, 0.1751], ["N", 0.3333, 0.1667, 0.1751], ["N", 0.5, 0.5, 0.1751], ["N", 0.6667, 0.8333, 0.1751], ["N", 0.5, 0.0, 0.1751], ["N", 0.6667, 0.3333, 0.1751], ["N", 0.8333, 0.6667, 0.1751], ["N", 0.8333, 0.1667, 0.1751], ["Ga", 0.0, 0.5, 0.2157], ["Ga", 0.1667, 0.8333, 0.2157], ["Ga", 0.0, 0.0, 0.2157], ["Ga", 0.1667, 0.3333, 0.2157], ["Ga", 0.3333, 0.6667, 0.2157], ["Ga", 0.3333, 0.1667, 0.2157], ["Ga", 0.5, 0.5, 0.2157], ["Ga", 0.6667, 0.8333, 0.2157], ["Ga", 0.5, 0.0, 0.2157], ["Ga", 0.6667, 0.3333, 0.2157], ["Ga", 0.8333, 0.6667, 0.2157], ["Ga", 0.8333, 0.1667, 0.2157], ["N", 0.1667, 0.6667, 0.229], ["N", 0.3333, 1.0, 0.229], ["N", 0.1667, 0.1667, 0.229], ["N", 0.3333, 0.5, 0.229], ["N", 0.5, 0.8333, 0.229], ["N", 0.5, 0.3333, 0.229], ["N", 0.6667, 0.6667, 0.229], ["N", 0.8333, 1.0, 0.229], ["N", 0.6667, 0.1667, 0.229], ["N", 0.8333, 0.5, 0.229], ["N", 0.0, 0.8333, 0.229], ["N", 1.0, 0.3333, 0.229], ["H", 0.3333, 1.0, 0.2502], ["H", 0.1667, 0.1667, 0.2502], ["H", 0.3333, 0.5, 0.2502], ["H", 0.5, 0.8333, 0.2502], ["H", 0.6667, 0.6667, 0.2502], ["H", 0.6667, 0.1667, 0.2502], ["H", 0.8333, 0.5, 0.2502], ["H", 0.0, 0.8333, 0.2502], ["H", 1.0, 0.3333, 0.2502], ["Sc", 0.1522, 0.6903, 0.9365], ["Sc", 0.6189, 0.7105, 0.8671], ["O", 0.6339, 0.5077, 0.7336], ["O", 0.2058, 0.4307, 0.7092], ["La", 0.6572, 0.97, 0.9338], ["O", 0.1345, 0.1678, 0.6715], ["O", 0.9155, 0.6468, 0.8134], ["O", 0.8686, 0.0947, 0.7837], ["La", 0.342, 0.7608, 0.8755], ["La", 0.8721, 0.023, 0.6867], ["La", 0.9307, 0.0081, 0.8716], ["O", 0.4518, 0.7114, 0.6779], ["Sc", 0.7094, 0.9863, 0.8103], ["La", 0.6811, 0.2248, 0.8768], ["La", 0.4825, 0.5928, 0.7154], ["O", 0.0628, 0.1921, 0.8424], ["N", 0.5611, 0.504, 0.6749], ["O", 0.3842, 0.6879, 0.7457], ["Sc", 0.4835, 0.884, 0.7606], ["O", 0.8916, 0.8177, 0.7639], ["O", 0.5231, 0.0107, 0.62], ["O", 0.9951, 0.0053, 0.9631], ["O", 0.129, 0.6498, 0.8504], ["O", 0.3933, 0.9526, 0.7321], ["La", 0.9374, 0.6112, 0.6467], ["O", 0.3061, 0.872, 0.9133], ["O", 0.6697, 0.5753, 0.8496], ["O", 0.0086, 0.5155, 0.9604], ["Sc", 0.3644, 0.0084, 0.9445], ["O", 0.8863, 0.3908, 0.8554], ["Sc", 0.1652, 0.1603, 0.9467], ["O", 0.6357, 0.2403, 0.7276], ["La", 0.1429, 0.8217, 0.8194], ["O", 0.6565, 0.3573, 0.6204], ["O", 0.117, 0.1028, 0.9074], ["O", 0.3493, 0.8337, 0.7939], ["O", 0.3014, 0.1235, 0.6204], ["N", 0.6362, 0.3398, 0.8051], ["O", 0.5032, 0.4749, 0.96], ["La", 0.3562, 0.6091, 0.7988], ["O", 0.3264, 0.212, 0.7287], ["Sc", 0.8135, 0.9412, 0.7506], ["La", 0.8955, 0.7943, 0.9377], ["La", 0.1803, 0.979, 0.7467], ["O", 0.9027, 0.2509, 0.68], ["O", 0.529, 0.757, 0.9013], ["O", 0.2563, 0.3678, 0.6179], ["Sc", 0.7399, 0.1833, 0.7548], ["O", 0.6328, 0.8265, 0.781], ["O", 0.168, 0.8511, 0.9617], ["Sc", 0.181, 0.2393, 0.7105], ["Sc", 0.5276, 0.4028, 0.8306], ["O", 0.1889, 0.5514, 0.9086], ["N", 0.1285, 0.4256, 0.8083], ["La", 0.9759, 0.4219, 0.7125], ["O", 0.9776, 0.4573, 0.6208], ["O", 0.9023, 0.3741, 0.7584], ["O", 0.7952, 0.6015, 0.9641], ["La", 0.8862, 0.4292, 0.8055], ["Sc", 0.5376, 0.0623, 0.702], ["La", 0.2797, 0.0595, 0.882], ["La", 0.266, 0.7244, 0.706], ["O", 0.6475, 0.0687, 0.8401], ["O", 0.4133, 0.6208, 0.849], ["N", 0.511, 0.7253, 0.6159], ["O", 0.4489, 0.23, 0.854], ["O", 0.0983, 0.568, 0.6736], ["Sc", 0.4673, 0.8599, 0.6492], ["La", 0.3897, 0.5707, 0.9358], ["O", 0.0903, 0.7529, 0.7265], ["O", 0.8852, 0.1616, 0.6217], ["O", 0.0114, 0.7042, 0.9127], ["O", 0.937, 0.8252, 0.6722], ["N", 0.1723, 0.3408, 0.9564], ["O", 0.341, 0.1657, 0.962], ["La", 0.8628, 0.7008, 0.7183], ["O", 0.8173, 0.1374, 0.9006], ["O", 0.7388, 0.8553, 0.8371], ["O", 0.1296, 0.8075, 0.623], ["O", 0.8158, 0.1743, 0.9614], ["La", 0.112, 0.4224, 0.8563], ["O", 0.7965, 0.7792, 0.8928], ["La", 0.7182, 0.2041, 0.6425], ["O", 0.5197, 0.0167, 0.9645], ["La", 0.4691, 0.0869, 0.8157], ["O", 0.7939, 0.6752, 0.6198], ["N", 0.0058, 0.0734, 0.7285], ["O", 0.675, 0.8149, 0.9608], ["La", 0.9851, 0.336, 0.9319], ["O", 0.6083, 0.0651, 0.7832], ["La", 0.1862, 0.9783, 0.6564], ["La", 0.1043, 0.2136, 0.7968], ["O", 0.0615, 0.9034, 0.8563], ["O", 0.3258, 0.6943, 0.9615], ["La", 0.4536, 0.3413, 0.6389], ["O", 0.3346, 0.9377, 0.8514], ["O", 0.747, 0.4279, 0.9045], ["O", 0.4925, 0.1592, 0.915], ["O", 0.6361, 0.9998, 0.6709], ["La", 0.7328, 0.6863, 0.8], ["La", 0.5047, 0.326, 0.7642], ["La", 0.8995, 0.6231, 0.8719], ["O", 0.7275, 0.8055, 0.7131], ["La", 0.63, 0.3736, 0.9434], ["O", 0.6848, 0.018, 0.7309], ["La", 0.1016, 0.3715, 0.6491], ["La", 0.664, 0.7167, 0.6531], ["N", 0.4674, 0.4714, 0.7946], ["Sc", 0.6246, 0.3829, 0.6991], ["O", 0.3494, 0.9115, 0.6747], ["O", 0.8268, 0.4953, 0.691], ["O", 0.5366, 0.2126, 0.6741], ["O", 0.2554, 0.0742, 0.7898]]}, "structure_after_r2scan": {"lattice_angstrom": [[9.567, 5.524, 0.0], [-9.567, 5.524, 0.0], [0.0, 0.0, 48.161]], "sites_fractional": [["Ga", 0.0024, 0.4931, 0.5836], ["Ga", 0.1664, 0.8291, 0.5856], ["Ga", 0.9958, 0.9961, 0.5758], ["Ga", 0.1768, 0.3363, 0.5826], ["Ga", 0.3535, 0.6695, 0.5828], ["Ga", 0.3248, 0.1572, 0.5828], ["Ga", 0.4983, 0.5222, 0.5821], ["Ga", 0.6475, 0.8159, 0.5819], ["Ga", 0.5036, 0.0041, 0.5822], ["Ga", 0.6681, 0.3432, 0.5832], ["Ga", 0.8284, 0.6681, 0.5821], ["Ga", 0.842, 0.164, 0.5843], ["N", 0.1739, 0.6647, 0.5721], ["N", 0.3315, 0.9959, 0.5697], ["N", 0.1631, 0.1634, 0.5686], ["N", 0.33, 0.5, 0.5661], ["N", 0.5009, 0.8425, 0.5667], ["N", 0.493, 0.3388, 0.5721], ["N", 0.6695, 0.6666, 0.566], ["N", 0.8238, 0.9889, 0.57], ["N", 0.6742, 0.1753, 0.5708], ["N", 0.8391, 0.5047, 0.5698], ["N", 0.0019, 0.8315, 0.5694], ["N", 0.0053, 0.3293, 0.5694], ["Ga", 0.1687, 0.6664, 0.5304], ["Ga", 0.333, 0.9984, 0.5293], ["Ga", 0.1679, 0.1684, 0.5279], ["Ga", 0.3332, 0.5005, 0.5273], ["Ga", 0.4995, 0.8343, 0.5277], ["Ga", 0.4991, 0.3348, 0.5299], ["Ga", 0.6668, 0.6664, 0.5272], ["Ga", 0.8296, 0.9984, 0.5285], ["Ga", 0.6679, 0.168, 0.5298], ["Ga", 0.8343, 0.5006, 0.5292], ["Ga", 0.0006, 0.8312, 0.5284], ["Ga", 0.001, 0.3332, 0.5292], ["N", 0.0, 0.5, 0.5154], ["N", 0.1667, 0.8333, 0.5154], ["N", 0.0, 0.0, 0.5154], ["N", 0.1667, 0.3333, 0.5154], ["N", 0.3333, 0.6667, 0.5154], ["N", 0.3333, 0.1667, 0.5154], ["N", 0.5, 0.5, 0.5154], ["N", 0.6667, 0.8333, 0.5154], ["N", 0.5, 0.0, 0.5154], ["N", 0.6667, 0.3333, 0.5154], ["N", 0.8333, 0.6667, 0.5154], ["N", 0.8333, 0.1667, 0.5154], ["Ga", 0.0, 0.5, 0.4747], ["Ga", 0.1667, 0.8333, 0.4747], ["Ga", 0.0, 0.0, 0.4747], ["Ga", 0.1667, 0.3333, 0.4747], ["Ga", 0.3333, 0.6667, 0.4747], ["Ga", 0.3333, 0.1667, 0.4747], ["Ga", 0.5, 0.5, 0.4747], ["Ga", 0.6667, 0.8333, 0.4747], ["Ga", 0.5, 0.0, 0.4747], ["Ga", 0.6667, 0.3333, 0.4747], ["Ga", 0.8333, 0.6667, 0.4747], ["Ga", 0.8333, 0.1667, 0.4747], ["N", 0.1667, 0.6667, 0.4614], ["N", 0.3333, 1.0, 0.4614], ["N", 0.1667, 0.1667, 0.4614], ["N", 0.3333, 0.5, 0.4614], ["N", 0.5, 0.8333, 0.4614], ["N", 0.5, 0.3333, 0.4614], ["N", 0.6667, 0.6667, 0.4614], ["N", 0.8333, 1.0, 0.4614], ["N", 0.6667, 0.1667, 0.4614], ["N", 0.8333, 0.5, 0.4614], ["N", 0.0, 0.8333, 0.4614], ["N", 1.0, 0.3333, 0.4614], ["Ga", 0.1667, 0.6667, 0.4208], ["Ga", 0.3333, 1.0, 0.4208], ["Ga", 0.1667, 0.1667, 0.4208], ["Ga", 0.3333, 0.5, 0.4208], ["Ga", 0.5, 0.8333, 0.4208], ["Ga", 0.5, 0.3333, 0.4208], ["Ga", 0.6667, 0.6667, 0.4208], ["Ga", 0.8333, 1.0, 0.4208], ["Ga", 0.6667, 0.1667, 0.4208], ["Ga", 0.8333, 0.5, 0.4208], ["Ga", 0.0, 0.8333, 0.4208], ["Ga", 1.0, 0.3333, 0.4208], ["N", 0.0, 0.5, 0.4075], ["N", 0.1667, 0.8333, 0.4075], ["N", 0.0, 0.0, 0.4075], ["N", 0.1667, 0.3333, 0.4075], ["N", 0.3333, 0.6667, 0.4075], ["N", 0.3333, 0.1667, 0.4075], ["N", 0.5, 0.5, 0.4075], ["N", 0.6667, 0.8333, 0.4075], ["N", 0.5, 0.0, 0.4075], ["N", 0.6667, 0.3333, 0.4075], ["N", 0.8333, 0.6667, 0.4075], ["N", 0.8333, 0.1667, 0.4075], ["Ga", 0.0, 0.5, 0.3669], ["Ga", 0.1667, 0.8333, 0.3669], ["Ga", 0.0, 0.0, 0.3669], ["Ga", 0.1667, 0.3333, 0.3669], ["Ga", 0.3333, 0.6667, 0.3669], ["Ga", 0.3333, 0.1667, 0.3669], ["Ga", 0.5, 0.5, 0.3669], ["Ga", 0.6667, 0.8333, 0.3669], ["Ga", 0.5, 0.0, 0.3669], ["Ga", 0.6667, 0.3333, 0.3669], ["Ga", 0.8333, 0.6667, 0.3669], ["Ga", 0.8333, 0.1667, 0.3669], ["N", 0.1667, 0.6667, 0.3536], ["N", 0.3333, 1.0, 0.3536], ["N", 0.1667, 0.1667, 0.3536], ["N", 0.3333, 0.5, 0.3536], ["N", 0.5, 0.8333, 0.3536], ["N", 0.5, 0.3333, 0.3536], ["N", 0.6667, 0.6667, 0.3536], ["N", 0.8333, 1.0, 0.3536], ["N", 0.6667, 0.1667, 0.3536], ["N", 0.8333, 0.5, 0.3536], ["N", 0.0, 0.8333, 0.3536], ["N", 1.0, 0.3333, 0.3536], ["H", 0.3333, 1.0, 0.3324], ["H", 0.1667, 0.1667, 0.3324], ["H", 0.3333, 0.5, 0.3324], ["H", 0.5, 0.8333, 0.3324], ["H", 0.6667, 0.6667, 0.3324], ["H", 0.6667, 0.1667, 0.3324], ["H", 0.8333, 0.5, 0.3324], ["H", 0.0, 0.8333, 0.3324], ["H", 1.0, 0.3333, 0.3324], ["Ga", 0.0028, 0.5024, 0.9984], ["Ga", 0.1636, 0.8341, 0.0001], ["Ga", 0.9967, 1.0, 0.0012], ["Ga", 0.1687, 0.3396, 0.9963], ["Ga", 0.3312, 0.6724, 0.9995], ["Ga", 0.3337, 0.1658, 0.0009], ["Ga", 0.501, 0.5018, 0.9982], ["Ga", 0.6673, 0.8307, 0.9986], ["Ga", 0.5014, 0.9974, 0.0024], ["Ga", 0.6689, 0.3319, 0.0106], ["Ga", 0.8263, 0.6573, 0.0007], ["Ga", 0.8345, 0.1681, 0.9989], ["N", 0.1645, 0.6686, 0.0136], ["N", 0.3335, 0.9999, 0.0139], ["N", 0.168, 0.1698, 0.0127], ["N", 0.3349, 0.5037, 0.0119], ["N", 0.5021, 0.8316, 0.0137], ["N", 0.5007, 0.3344, 0.0135], ["N", 0.664, 0.6644, 0.0136], ["N", 0.8302, 0.0005, 0.0133], ["N", 0.6681, 0.1647, 0.015], ["N", 0.8372, 0.4983, 0.0149], ["N", 0.9941, 0.8295, 0.0131], ["N", 0.0015, 0.3352, 0.0124], ["Ga", 0.1667, 0.6669, 0.0537], ["Ga", 0.3327, 0.9995, 0.0541], ["Ga", 0.1662, 0.168, 0.0533], ["Ga", 0.3328, 0.5003, 0.0527], ["Ga", 0.5003, 0.8316, 0.0538], ["Ga", 0.4972, 0.334, 0.0548], ["Ga", 0.6658, 0.6668, 0.0536], ["Ga", 0.8323, 0.9997, 0.0535], ["Ga", 0.6674, 0.1637, 0.0554], ["Ga", 0.8375, 0.5031, 0.0553], ["Ga", 0.9995, 0.8331, 0.0536], ["Ga", 0.001, 0.3338, 0.0528], ["N", 0.0, 0.5, 0.0672], ["N", 0.1667, 0.8333, 0.0672], ["N", 0.0, 0.0, 0.0672], ["N", 0.1667, 0.3333, 0.0672], ["N", 0.3333, 0.6667, 0.0672], ["N", 0.3333, 0.1667, 0.0672], ["N", 0.5, 0.5, 0.0672], ["N", 0.6667, 0.8333, 0.0672], ["N", 0.5, 0.0, 0.0672], ["N", 0.6667, 0.3333, 0.0672], ["N", 0.8333, 0.6667, 0.0672], ["N", 0.8333, 0.1667, 0.0672], ["Ga", 0.0, 0.5, 0.1079], ["Ga", 0.1667, 0.8333, 0.1079], ["Ga", 0.0, 0.0, 0.1079], ["Ga", 0.1667, 0.3333, 0.1079], ["Ga", 0.3333, 0.6667, 0.1079], ["Ga", 0.3333, 0.1667, 0.1079], ["Ga", 0.5, 0.5, 0.1079], ["Ga", 0.6667, 0.8333, 0.1079], ["Ga", 0.5, 0.0, 0.1079], ["Ga", 0.6667, 0.3333, 0.1079], ["Ga", 0.8333, 0.6667, 0.1079], ["Ga", 0.8333, 0.1667, 0.1079], ["N", 0.1667, 0.6667, 0.1211], ["N", 0.3333, 1.0, 0.1211], ["N", 0.1667, 0.1667, 0.1211], ["N", 0.3333, 0.5, 0.1211], ["N", 0.5, 0.8333, 0.1211], ["N", 0.5, 0.3333, 0.1211], ["N", 0.6667, 0.6667, 0.1211], ["N", 0.8333, 1.0, 0.1211], ["N", 0.6667, 0.1667, 0.1211], ["N", 0.8333, 0.5, 0.1211], ["N", 0.0, 0.8333, 0.1211], ["N", 1.0, 0.3333, 0.1211], ["Ga", 0.1667, 0.6667, 0.1618], ["Ga", 0.3333, 1.0, 0.1618], ["Ga", 0.1667, 0.1667, 0.1618], ["Ga", 0.3333, 0.5, 0.1618], ["Ga", 0.5, 0.8333, 0.1618], ["Ga", 0.5, 0.3333, 0.1618], ["Ga", 0.6667, 0.6667, 0.1618], ["Ga", 0.8333, 1.0, 0.1618], ["Ga", 0.6667, 0.1667, 0.1618], ["Ga", 0.8333, 0.5, 0.1618], ["Ga", 0.0, 0.8333, 0.1618], ["Ga", 1.0, 0.3333, 0.1618], ["N", 0.0, 0.5, 0.1751], ["N", 0.1667, 0.8333, 0.1751], ["N", 0.0, 0.0, 0.1751], ["N", 0.1667, 0.3333, 0.1751], ["N", 0.3333, 0.6667, 0.1751], ["N", 0.3333, 0.1667, 0.1751], ["N", 0.5, 0.5, 0.1751], ["N", 0.6667, 0.8333, 0.1751], ["N", 0.5, 0.0, 0.1751], ["N", 0.6667, 0.3333, 0.1751], ["N", 0.8333, 0.6667, 0.1751], ["N", 0.8333, 0.1667, 0.1751], ["Ga", 0.0, 0.5, 0.2157], ["Ga", 0.1667, 0.8333, 0.2157], ["Ga", 0.0, 0.0, 0.2157], ["Ga", 0.1667, 0.3333, 0.2157], ["Ga", 0.3333, 0.6667, 0.2157], ["Ga", 0.3333, 0.1667, 0.2157], ["Ga", 0.5, 0.5, 0.2157], ["Ga", 0.6667, 0.8333, 0.2157], ["Ga", 0.5, 0.0, 0.2157], ["Ga", 0.6667, 0.3333, 0.2157], ["Ga", 0.8333, 0.6667, 0.2157], ["Ga", 0.8333, 0.1667, 0.2157], ["N", 0.1667, 0.6667, 0.229], ["N", 0.3333, 1.0, 0.229], ["N", 0.1667, 0.1667, 0.229], ["N", 0.3333, 0.5, 0.229], ["N", 0.5, 0.8333, 0.229], ["N", 0.5, 0.3333, 0.229], ["N", 0.6667, 0.6667, 0.229], ["N", 0.8333, 1.0, 0.229], ["N", 0.6667, 0.1667, 0.229], ["N", 0.8333, 0.5, 0.229], ["N", 0.0, 0.8333, 0.229], ["N", 1.0, 0.3333, 0.229], ["H", 0.3333, 1.0, 0.2502], ["H", 0.1667, 0.1667, 0.2502], ["H", 0.3333, 0.5, 0.2502], ["H", 0.5, 0.8333, 0.2502], ["H", 0.6667, 0.6667, 0.2502], ["H", 0.6667, 0.1667, 0.2502], ["H", 0.8333, 0.5, 0.2502], ["H", 0.0, 0.8333, 0.2502], ["H", 1.0, 0.3333, 0.2502], ["Sc", 0.1436, 0.6928, 0.9359], ["Sc", 0.6184, 0.7298, 0.866], ["O", 0.6164, 0.5132, 0.7338], ["O", 0.1968, 0.435, 0.7072], ["La", 0.6567, 0.9774, 0.9322], ["O", 0.1318, 0.1729, 0.6712], ["O", 0.9101, 0.662, 0.8137], ["O", 0.8605, 0.1084, 0.7819], ["La", 0.3362, 0.7686, 0.875], ["La", 0.8626, 0.0246, 0.6852], ["La", 0.9332, 0.0239, 0.8712], ["O", 0.4366, 0.7108, 0.6752], ["Sc", 0.7065, 0.9997, 0.8096], ["La", 0.6739, 0.2357, 0.8765], ["La", 0.4713, 0.6003, 0.7142], ["O", 0.0691, 0.2108, 0.8432], ["N", 0.5521, 0.5069, 0.6744], ["O", 0.377, 0.6963, 0.7458], ["Sc", 0.4763, 0.8936, 0.7611], ["O", 0.8842, 0.8281, 0.7636], ["O", 0.5212, 0.9976, 0.6197], ["O", 0.9978, 0.0056, 0.9633], ["O", 0.1216, 0.6642, 0.8519], ["O", 0.3802, 0.9595, 0.7334], ["La", 0.9268, 0.6052, 0.6461], ["O", 0.2955, 0.8765, 0.9132], ["O", 0.6572, 0.5895, 0.8485], ["O", 0.0046, 0.516, 0.9605], ["Sc", 0.3656, 0.0092, 0.9447], ["O", 0.8747, 0.4068, 0.8552], ["Sc", 0.1662, 0.1634, 0.947], ["O", 0.6344, 0.2495, 0.7275], ["La", 0.1417, 0.8347, 0.8198], ["O", 0.6609, 0.3615, 0.6212], ["O", 0.1183, 0.1167, 0.9077], ["O", 0.3431, 0.8457, 0.7942], ["O", 0.2921, 0.1189, 0.6201], ["N", 0.6227, 0.3646, 0.8052], ["O", 0.499, 0.4802, 0.9601], ["La", 0.3432, 0.6163, 0.7989], ["O", 0.3101, 0.211, 0.7292], ["Sc", 0.8036, 0.9491, 0.75], ["La", 0.8838, 0.7967, 0.9371], ["La", 0.1655, 0.9812, 0.7478], ["O", 0.8989, 0.257, 0.6786], ["O", 0.5244, 0.768, 0.9013], ["O", 0.2487, 0.367, 0.618], ["Sc", 0.7391, 0.1889, 0.7553], ["O", 0.6245, 0.8348, 0.7816], ["O", 0.1702, 0.8531, 0.9623], ["Sc", 0.1693, 0.2413, 0.7103], ["Sc", 0.5049, 0.4107, 0.8315], ["O", 0.1858, 0.5572, 0.9088], ["N", 0.1128, 0.4425, 0.8093], ["La", 0.9588, 0.4223, 0.7122], ["O", 0.9825, 0.4587, 0.6212], ["O", 0.8939, 0.3869, 0.7583], ["O", 0.7938, 0.605, 0.9644], ["La", 0.8745, 0.4405, 0.8048], ["Sc", 0.528, 0.0702, 0.7039], ["La", 0.2762, 0.0648, 0.8826], ["La", 0.2501, 0.7296, 0.7081], ["O", 0.6478, 0.0863, 0.8394], ["O", 0.421, 0.6468, 0.8471], ["N", 0.5056, 0.6764, 0.6092], ["O", 0.4475, 0.2425, 0.8558], ["O", 0.0893, 0.578, 0.6747], ["Sc", 0.4515, 0.8698, 0.6526], ["La", 0.3883, 0.5779, 0.9349], ["O", 0.0753, 0.7572, 0.7271], ["O", 0.8701, 0.1503, 0.6214], ["O", 0.9995, 0.7045, 0.9133], ["O", 0.9266, 0.8293, 0.6715], ["N", 0.172, 0.3426, 0.957], ["O", 0.3424, 0.1674, 0.962], ["La", 0.8499, 0.7068, 0.7174], ["O", 0.8199, 0.1495, 0.9003], ["O", 0.7456, 0.8742, 0.8363], ["O", 0.1262, 0.8054, 0.6231], ["O", 0.816, 0.1767, 0.9614], ["La", 0.0962, 0.4313, 0.8564], ["O", 0.793, 0.7969, 0.8927], ["La", 0.7167, 0.2034, 0.6429], ["O", 0.5162, 0.0086, 0.9648], ["La", 0.4658, 0.1037, 0.8158], ["O", 0.7935, 0.679, 0.6189], ["N", 0.9893, 0.0789, 0.7268], ["O", 0.6733, 0.8205, 0.9605], ["La", 0.9874, 0.3379, 0.9321], ["O", 0.6026, 0.0797, 0.7833], ["La", 0.1695, 0.9767, 0.6565], ["La", 0.1162, 0.2398, 0.7975], ["O", 0.0627, 0.917, 0.8576], ["O", 0.3209, 0.6924, 0.9618], ["La", 0.4476, 0.3323, 0.6401], ["O", 0.337, 0.9513, 0.8516], ["O", 0.7241, 0.4443, 0.9029], ["O", 0.5058, 0.1567, 0.9164], ["O", 0.6227, 0.0054, 0.673], ["La", 0.7329, 0.7, 0.8004], ["La", 0.4851, 0.3301, 0.7647], ["La", 0.8901, 0.6349, 0.8711], ["O", 0.7153, 0.8122, 0.7127], ["La", 0.6278, 0.3797, 0.9426], ["O", 0.6653, 0.0186, 0.7319], ["La", 0.1141, 0.3887, 0.6518], ["La", 0.6527, 0.7114, 0.651], ["N", 0.3942, 0.4274, 0.7967], ["Sc", 0.6143, 0.3878, 0.7], ["O", 0.3377, 0.919, 0.6766], ["O", 0.8154, 0.4995, 0.6909], ["O", 0.5268, 0.2179, 0.6745], ["O", 0.2425, 0.0716, 0.7909]]}, "definitions": "The barrier for holes is the channel's valence edge less the insulator's, and that for electrons is the insulator's conduction edge less the channel's. By our own rule, the glass's valence edge passes over one filled level for every 20 anions, which in oxides usually puts it 0.2 to 0.7 eV under the highest, and with nitrogen can put it further. Its conduction edge passes over up to as many empty levels that are spread over fewer than ten atoms.", "run_times": ["r²SCAN and HSE06 on the channel's crystal (4 atoms): 11 s on 16 vCPUs (Intel Xeon).", "melt, quench and vibrations of the glass with PET-MAD, 6 runs (97 atoms): 1,941 to 2,314 s each on 4 vCPUs (AMD EPYC).", "r²SCAN relaxation of the glass in the DFT code, 6 runs (97 atoms): 365 to 1,195 s each on 16 vCPUs (Intel Xeon).", "levels of the glass in the DFT code, once with HSE06 and twice with dielectric-dependent PBE0, 6 runs (97 atoms): 465 to 896 s each on 16 vCPUs (Intel Xeon).", "melt and quench of the insulator on the channel with PET-MAD, 10 runs (281 atoms): 488 to 1,452 s each on 16 vCPUs (AMD EPYC, Intel Xeon).", "r²SCAN relaxation of the stack in the DFT code, 10 runs (371 atoms): 765 to 2,161 s each on 16 vCPUs (Intel Xeon)."]}